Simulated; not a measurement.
{"fragment": "CH2", "formula": "CH2", "covered_by": "CH3*, 9 in the cell, or 8.2 a nm²", "face": "Ir(211)", "about": "Part of a network of reactions for the thermal atomic layer deposition of Ir on itself. The slab was cut from the crystal at rev-vdW-DF2's lattice (a = 3.859 Å), and is 8.5 Å thick, with its lowest 50% of atoms held. It has (111) terraces three atoms wide, between (100) steps. In rev-vdW-DF2's tests of this slab with Cl, CO and an adatom, a finer k-mesh than the energies' moved an energy of adsorption by up to 0.008 eV (0.4%), a wider cell (where the site was the same) by 0.009 eV (0.5%), and more held layers by 0.02 eV (1.2%), where the percentages are of those energies' mean size.", "method": "Plane-wave PAW DFT in our DFT code. rev-vdW-DF2 made the structures and vibrations, from starts that learned potentials proposed, and r²SCAN+rVV10, optB88-vdW and RPBE are single points on those structures. optB88-vdW is close kin to rev-vdW-DF2, so their agreement shows little. RPBE has no dispersion, so it binds large fragments too weakly, to the slab and to each other. A star marks what is adsorbed. Energies are electronic, with no zero-point energy unless they say so. PET-MAD ran with D3 dispersion. The slab is Ir72, with its lowest 36 atoms held, in a cell of 1.09 nm² by 25 Å, with a dipole correction. Its k-mesh is 2×2 shifted for structures and 3×3 shifted for energies, which are extrapolated from a Gaussian smearing of 0.2 eV. Each energy had a search for lower electronic states. rev-vdW-DF2's also tested for a magnet, and the other methods have spin only where it found one. In a bond or a structure the slab's atoms are marked (s) and the layer's (l), and z is from the slab's highest atom under the layer alone. Atoms count as bonded within 1.22 times the sum of their covalent radii plus 0.1 Å, and hollows of different stacking aren't told apart. Wavenumbers are with the slab held still, so by the reduced mass the stretch of a bond to one of its atoms is too low, by up to about half where that atom is much the lighter. The layer is held still too, so the stretch of a heavy atom's bond to one of its light atoms can be several times too low. The layer's copies are spectators, and whatever the equation names is added to them. Every structure has that same count, which stay whole on the slab but are arranged anew, and its energy is taken against the layer alone, as its own search arranged it, which needn't be the lowest way. What is added can squeeze the spectators into the rest of a small cell, which can cost more than on a wide face at this coverage. Only a metal atom that is added, bare or in a complex, may bond to spectators, and not if one of its ligands is their like. Any other bond to one counts as another species, and so as another step. Whether such a layer would form, or last at a process's temperature, isn't tested here.", "the_layer_alone_in_rev-vdW-DF2": {"copies_by_their_bonds": {"C to 1 Ir": 9}}, "known_errors": ["Against 9 binding energies of H, O and small molecules on Ru, Rh and Ir, derived from measurements, the mean absolute error was 0.33 eV (29% of the mean size) in rev-vdW-DF2, 0.49 (43%) in r²SCAN+rVV10, 0.33 (29%) in optB88-vdW and 0.29 (25%) in RPBE. In rev-vdW-DF2, all of them were too strong. RPBE's error is mostly that of NH₃ and two alkanes, which it binds too weakly or not at all. In rev-vdW-DF2, 7 differences between them of over 0.2 eV (0.61 on average) were 25% off, and 100% had the right sign. So rev-vdW-DF2 missed our pass mark (0.2 eV and 25%, with differences under 50% off and 85% right in sign). Trends between faces are barely tested. No measured case had a halogen, a precursor or a large ligand, or was on Mo or a compound.", "That check is of clean faces. Among spectators only two values were checked, water's binding among O on Ru and CO's barrier to burning among O on Rh (with 0.44 of a layer, against the measured 0.5), and the mean absolute error was 0.18 eV (20% of the mean size) in rev-vdW-DF2, 0.33 (37%) in r²SCAN+rVV10, 0.18 (21%) in optB88-vdW and 0.27 (30%) in RPBE. These are too few for a pass.", "A lower arrangement may exist. A fragment that is no step's reactant has seldom had such a start.", "Of 161 random states and tops on covered faces, a search twice as long from another seed found one lower by over 0.1 eV for 29 (18%), by 1.12 eV at most, and only a higher one for 25. It found one for 1 of the 2 that had none.", "In 14 random cases with no spin in the narrower cells, VASP's r²SCAN+rVV10 gave the saddles' heights over their two ends within 0.008 eV of this program's on average (1.0% of their mean size), and 0.04 eV at worst."], "search": "The learned potential PET-MAD relaxed 68 starts, and then 32 changes to the lowest. Some were set aside, as a spectator broke up (22 starts). Another learned potential relaxed the lowest again. DFT relaxed 5 of the proposed structures.", "reaction": "CH4(g) → CH2* + H2(g)", "its_energy_eV": {"covered": {"rev-vdW-DF2": 1.3, "r²SCAN+rVV10": 1.25, "optB88-vdW": 1.4, "RPBE": 2.18, "range": "0.93 eV, 61% of their mean size (0.15 eV without RPBE)", "signs": "agree"}, "clean": {"rev-vdW-DF2": 0.08, "r²SCAN+rVV10": 0.05, "optB88-vdW": 0.1, "RPBE": 0.44}}, "rise_from_the_clean_face_eV": {"rev-vdW-DF2": 1.23, "r²SCAN+rVV10": 1.21, "optB88-vdW": 1.3, "RPBE": 1.74, "range": "0.53 eV, 39% of their mean size (0.09 eV without RPBE)", "signs": "agree"}, "in_rev-vdW-DF2": {"bonded": "C to 2 Ir", "bonded_on_the_clean_face": "C to 2 Ir", "bonds_to_the_slab_Å": {"C1–Ir(s)": [2.01, 2.09]}, "own_bonds_Å": {"C1–H2": 1.1, "C1–H3": 1.1}, "bader_charge_e": -0.26, "bader_charges_e": {"C1": -0.3, "H2": 0.02, "H3": 0.02}, "work_function_eV": {"the_layer_alone": 4.86, "with_it": 4.71}, "wavenumbers_cm-1": "220 424 600 644 687 879 1336 2908 2981", "to_the_nearest_spectators_Å": ["H2–H(l) 1.85", "H3–H(l) 1.89", "H2–H(l) 2.28"], "structure_Å": "C1 0.00 0.00 1.53; H2 0.56 0.80 2.03; H3 -0.49 -0.65 2.28; Ir(s) -1.14 0.48 -0.06; Ir(s) 1.04 -1.09 0.09; H(l) 2.07 1.64 1.37; H(l) -1.84 -1.93 1.94; H(l) 0.41 2.94 1.22"}, "run_times": ["a search for a fragment's layers with the learned potential PET-MAD (136 atoms): 8,563 s on 16 vCPUs (AMD EPYC).", "anneals by molecular dynamics, and relaxations with a learned potential, and not DFT (108 atoms): 134 s on one shared H100.", "relaxations with a learned potential, and not DFT, 2 runs (108 to 111 atoms): 1 to 2 s each on one shared H100.", "rev-vdW-DF2 relaxation of a slab in our DFT code, 10 runs (108 to 111 atoms): 93 to 249 s each on 16 vCPUs (AMD EPYC, Intel Xeon).", "rev-vdW-DF2 single point on a slab in our DFT code, with a search for lower electronic states, 3 runs (108 to 111 atoms): 40 to 711 s each on 16 vCPUs (AMD EPYC, Intel Xeon).", "a search for a fragment's poses with the learned potential PET-MAD (75 atoms): 109 s on 16 vCPUs (Intel Xeon).", "a search for a fragment's poses among spectators with the learned potential PET-MAD (111 atoms): 675 s on 16 vCPUs (Intel Xeon).", "r²SCAN+rVV10 single point on a slab in our DFT code, with a search for lower electronic states, 2 runs (108 to 111 atoms): 154 to 218 s each on 16 vCPUs (AMD EPYC).", "optB88-vdW single point on a slab in our DFT code, with a search for lower electronic states, 2 runs (108 to 111 atoms): 65 to 71 s each on 16 vCPUs (AMD EPYC).", "RPBE single point on a slab in our DFT code, with a search for lower electronic states, 2 runs (108 to 111 atoms): 44 to 107 s each on 16 vCPUs (AMD EPYC, Intel Xeon).", "rev-vdW-DF2 force constants of an adsorbate by finite differences in our DFT code (111 atoms): 463 s on 16 vCPUs (Intel Xeon)."]}